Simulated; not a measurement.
{"formula": "Mg2Ag3Ga", "space_group": "P2/m", "property": "optical response and colour of a metal", "method": {"name": "r²SCAN", "program": "dft", "known_error": "In our tests on 21 metals, its reflectance near 633 nm missed the measured one by 4 percentage points in the median, but by 19 to 28 in copper, TiN and AuAl₂, and in an earlier test by 38 in VN."}, "notes": ["The spectrum is that of independent particles, without local fields or spin–orbit coupling. The free electrons' damping isn't calculated, but taken as 0.1 eV. The transitions between bands are smeared by 0.1 eV, and their lifetimes, which would smooth peaks and dips, are left out.", "A reflectance is a flat surface's at normal incidence, and the colour is that of its mirror reflection in daylight. They and ε are means over polarisations. The film is free-standing and has that mean ε, and the sunlight is AM1.5G. The sphere is far smaller than the wavelength, and a value for a range is a mean over photon energy. The dip is the lowest clear local minimum from 390 to 750 nm, and its place is only rough.", "r²SCAN puts the filled d bands of Ag too high, so any transitions from them begin too low, in a true metal by some tenths of an eV.", "The lowest plasmon is taken as the first energy at which ε₁ rises through zero with an ε₂ under 2, or under 5 if that zero is sharp. The strongest peak of energy loss can lie far higher. Over 8 eV ε₁ often grazes zero, so the plasmon can be many eV wide, and another zero could have counted. Its energy hasn't been tested against measurement."], "values": {"unscreened_plasma_energy_of_free_electrons_eV": 7.01, "least_unscreened_plasma_energy_over_polarisations_eV": 6.57, "polarisation_of_plasmon_and_onset": "in the direction in which the crystal conducts best", "lowest_plasmon_eV": 9.34, "interband_onset_eV": null, "reflectance_percent": {"450 nm": 75, "550 nm": 71, "633 nm": 70, "650 nm": 70}, "permittivity_at_633_nm": {"ε1": -15, "ε2": 23}, "dip_in_reflectance": {"wavelength_nm": 740, "reflectance_percent": 69}, "interband_ε2": {"0.5 eV": 70, "0.75 eV": 32, "1 eV": 23, "1.25 eV": 21, "1.5 eV": 23, "2 eV": 22, "3 eV": 8.6, "5 eV": 2.0}, "plasmonic_quality_−ε1/ε2_at_633_nm": 0.66, "colour_CIELAB": {"L*": 87, "a*": 1, "b*": -2, "C*": 3}, "sunlight_absorbed_by_an_opaque_piece_percent": 24, "daylight_through_a_10_nm_film_percent": 19, "width_of_hyperbolic_range_eV": 0.0, "absorption_of_a_small_sphere_in_water_um2_per_um3": {"400 to 700 nm": 12, "700 to 1350 nm": 3.7}, "mean_interband_ε2_from_800_to_2500_nm": 29}, "structure": {"cell": {"a": 4.606, "b": 6.553, "c": 7.313, "beta": 108.1}, "sites": [["Mg", "1a", 0, 0, 0], ["Mg", "1b", 0, 0.5, 0], ["Mg", "2m", 0.3329, 0, 0.6671], ["Ag", "2j", 0.5, 0.2457, 0], ["Ag", "4o", 0.173, 0.2646, 0.3446], ["Ga", "2n", 0.343, 0.5, 0.6873]], "relaxed_in": "r²SCAN", "starting_structure": "a calculated one from the Alexandria database"}, "ground_state": {"method": "r²SCAN", "program": "dft", "energy_above_hull_meV_per_atom": 23, "magnetic_order": "none"}, "notes_on_the_results": {"notes": ["The free electrons' plasma energy is 7.01 eV (7.3 along a, 7.1 perpendicular to the ab plane and 6.6 along b). The plasmon is given for light polarised in the direction in which the crystal conducts best. With the transitions between bands, the lowest plasmon lies at 9.34 eV, where that polarisation's ε₁ rises through zero and ε₂, with the free electrons' part, is 1.5.", "For light polarised in the direction in which the crystal conducts best, the ε₂ of the transitions between bands is already over 1 at 0.3 eV, the lowest energy that is looked at, so no onset is given. A clear window, in which it stays under 1 just above the plasmon, is looked for only where the plasmon lies under 5 eV.", "At 633 nm, depending on the polarisation, the reflectance runs from 68 to 73%, a contrast of 4 points by the unrounded values.", "Between 0.5 and 5 eV, a small sphere of it in water absorbs with its most prominent peak at 4.91 eV, where its cross-section for each volume is 240 μm² per μm³ and ε is −3.3 + 2.1i for the polarisation that absorbs most. The sphere's plasmon needs ε₁ near −3.5 and a small ε₂.", "The remaining notes are on the crystal's structure and ground state.", "The crystal's structure is within 0.1 Å of space group Cmmm."]}, "run_times": {"this_property": ["r²SCAN single point with independent-particle optics (12 atoms, 300 k-points, 75-point k-mesh for the optics, 154 bands, k·p interpolation between the k-points): 39 s on 16 vCPUs (AMD EPYC)."]}}